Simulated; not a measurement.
{"formula": "Th(SO4)(TeO3)", "space_group": "P2_1/c", "property": "dielectric response", "method": {"name": "r²SCAN perturbation theory for the field, and r²SCAN+rVV10 finite displacements for the vibrations, at 0 K", "program": "dft", "known_error": "In our tests against measurements, in r²SCAN, electronic permittivities of main-group and closed-shell compounds were typically 4% too high (65 crystals), and static ones under 20 were 4% off (85, mostly measured at room temperature)."}, "notes": ["The indices and the reflectance, at normal incidence, hold well below the gap and above the vibrations, and the polarisability is by Clausius and Mossotti's relation. A single permittivity is a mean over directions, and the single index and the reflectance follow from the mean electronic permittivity. The principal indices are listed lowest first, and the birefringence is their spread.", "Tensors have x along a and y in the plane of a and b, and a Born tensor is that of the atom at its site's listed position, with a row for each direction of the field. An element's sites are numbered in the structure's order.", "The listed frequencies are harmonic, at Γ and transverse, with each degenerate set given once. Stability away from Γ wasn't calculated.", "The values leave out spin–orbit coupling.", "The remaining notes are on the crystal's structure and ground state.", "The gap in r²SCAN+rVV10 is typically 20 to 30% too narrow, by our tests."], "structure": {"cell": {"a": 7.453, "b": 13.799, "c": 5.649, "beta": 109.7}, "sites": [["Th", "4e", 0.0887, 0.1329, 0.4186], ["Te", "4e", 0.2424, 0.6266, 0.7728], ["S", "4e", 0.391, 0.1373, 0.1073], ["O", "4e", 0.0695, 0.7197, 0.8234], ["O", "4e", 0.0882, 0.585, 0.4598], ["O", "4e", 0.1386, 0.5412, 0.956], ["O", "4e", 0.2611, 0.218, 0.1331], ["O", "4e", 0.3217, 0.0977, 0.8508], ["O", "4e", 0.3705, 0.0646, 0.2922], ["O", "4e", 0.4144, 0.6728, 0.3246]], "relaxed_in": "r²SCAN+rVV10", "starting_structure": "a measured one from the Crystallography Open Database"}, "values": {"static_permittivity": 12.2, "electronic_permittivity": 3.62, "ionic_permittivity": 8.59, "refractive_index": 1.9, "principal_refractive_indices": [1.836, 1.897, 1.969], "birefringence": 0.133, "reflectance_below_the_gap": 0.097, "electronic_polarisability_Å3_per_formula_unit": 15.2, "static_permittivity_tensor": [[9.25, 0, -1.28], [0, 13.1, 0], [-1.28, 0, 14.2]], "electronic_permittivity_tensor": [[3.41, 0, -0.14], [0, 3.6, 0], [-0.14, 0, 3.83]], "born_charges_e": [{"site": "Th", "mean": 5.78, "tensor": [[4.91, -0.04, -0.3], [0.12, 5.83, -0.16], [-0.4, 0.43, 6.59]]}, {"site": "Te", "mean": 3.77, "tensor": [[3.24, -0.03, -0.22], [-0.27, 3.86, -0.22], [-0.23, 0.37, 4.21]]}, {"site": "S", "mean": 4.02, "tensor": [[4.53, 0.11, -0.26], [0.09, 3.4, -0.19], [0.19, 0.28, 4.11]]}, {"site": "O1", "mean": -2.06, "tensor": [[-2.05, 0.27, 0.34], [0.94, -2.47, 0.41], [0.72, 0.25, -1.67]]}, {"site": "O2", "mean": -2.08, "tensor": [[-1.01, 0.06, -0.18], [-0.03, -1.11, 0.07], [-1.19, 0.07, -4.11]]}, {"site": "O3", "mean": -2.21, "tensor": [[-2.02, -0.15, 0.48], [-0.4, -3.05, 0.19], [1.17, 0.23, -1.55]]}, {"site": "O4", "mean": -1.91, "tensor": [[-2.09, 0.78, 0.27], [0.82, -2.31, 0.34], [0.15, 0.3, -1.34]]}, {"site": "O5", "mean": -1.77, "tensor": [[-1.19, 0.02, -0.16], [-0.03, -1.01, -0.3], [-0.4, -0.36, -3.11]]}, {"site": "O6", "mean": -1.84, "tensor": [[-1.89, -0.38, 0.4], [-0.42, -1.95, 0.59], [0.4, 0.47, -1.68]]}, {"site": "O7", "mean": -1.7, "tensor": [[-2.44, 0.64, -0.36], [0.44, -1.19, 0.05], [-0.41, 0.17, -1.46]]}], "infrared_active_frequencies_cm-1": [51, 64, 100, 107, 108, 112, 126, 127, 134, 142, 143, 146, 154, 159, 162, 165, 172, 182, 190, 202, 211, 218, 225, 255, 255, 299, 326, 339, 349, 366, 384, 419, 433, 457, 467, 487, 497, 581, 586, 594, 595, 614, 636, 643, 655, 690, 705, 799, 802, 971, 977, 1004, 1027, 1102, 1112, 1189, 1213], "permittivity_that_each_adds": [0.29, 0.07, 0.4, 0.58, 0.68, 0.02, 0.05, 0.07, 1.1, 0.2, 0.03, 0.93, 0.38, 0.5, 0.01, 0.05, 0.34, 0.01, 0.4, 0.05, 0.04, 0.02, 0.04, 0.04, 0.03, 0.0, 0.32, 0.11, 0.03, 0.29, 0.16, 0.0, 0.0, 0.05, 0.01, 0.25, 0.03, 0.02, 0.04, 0.0, 0.03, 0.24, 0.03, 0.0, 0.05, 0.12, 0.0, 0.0, 0.17, 0.04, 0.02, 0.05, 0.01, 0.12, 0.0, 0.01, 0.08], "other_optical_frequencies_cm-1": [43, 56, 72, 85, 92, 102, 108, 112, 118, 131, 133, 135, 140, 147, 153, 158, 164, 166, 171, 178, 185, 194, 208, 212, 218, 226, 254, 265, 307, 324, 340, 373, 404, 405, 417, 434, 458, 461, 469, 481, 582, 584, 596, 596, 643, 645, 648, 679, 687, 697, 808, 810, 980, 982, 1024, 1031, 1102, 1114, 1192, 1204], "highest_polar_longitudinal_frequency_cm-1": 1263}, "ground_state": {"method": "r²SCAN+rVV10", "program": "dft", "energy_above_hull_meV_per_atom": 0, "magnetic_order": "none"}, "notes_on_the_results": {"notes": ["Light that passes straight through the layers has indices of 1.897 and 1.968, which differ by 0.071.", "For a field straight across the layers the static permittivity is 9.01. Of the 8.59 that the ions add to the mean permittivity, 1.10 comes from the vibration at 134 cm⁻¹ (kinetic energy 65% O, 20% Th and 14% S) and 0.93 from that at 146 cm⁻¹ (66% O, 16% S and 13% Th). The lowest vibration that adds 0.1 or more is at 51 cm⁻¹ (42% Th, 31% Te and 21% O), and adds 0.29. The polar vibrations' mean frequency, weighted by what each adds and taken over inverse squares, is 134 cm⁻¹.", "The lowest optical vibration's kinetic energy is 52% Th, 27% Te and 16% O, and the highest one's 56% O and 44% S.", "The structure's symmetry forbids piezoelectricity."]}, "run_times": {"this_property": ["r²SCAN+rVV10 finite-difference Γ-point phonons with their ground state (40 atoms, 24 k-points): 18 min on 16 vCPUs (Intel Xeon).", "r²SCAN DFPT permittivity and Born charges with their ground state (40 atoms, 24 k-points, further k-points of its own for the field's response): 45 s on 16 vCPUs (Intel Xeon).", "Together these used 5.0 vCPU-hours."]}}